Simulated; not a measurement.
{"series": "The resistance of grain boundaries in Au (fcc): the misorientation of the (113) twin, on other planes through [1-10]", "what_changes": "the plane's inclination to (113). A member keeps its usual name, which may be another description of the same boundary.", "about": "These values are gathered from the members' own records, and the series may have further members that aren't given here. A pair of members is compared in the methods that have both. The methods disagree on it if two put it in opposite orders, each by more than any stated margin, and it's otherwise too close to tell if one is within that margin. Signs are counted likewise. A percentage is null where the mean size is within the margin. Agreement between methods doesn't show that they're right.", "quantities": [{"quantity": "the specific resistance at 300 K, in fΩ m²", "methods_and_checks": ["Landauer transmission from plane-wave DFT, in r²SCAN, PBEsol, LAK (the meta-GGA of Lebeda, Aschebrock and Kümmel) and PBEsol+SOC (with spin–orbit coupling), across one flat, ordered boundary that r²SCAN relaxed from potentials' proposals. The resistance leaves out the perfect crystals' ballistic one. This method missed its lab check. As a share of what measured polycrystals show for each boundary crossed, which is itself uncertain by up to twofold, the median resistance of clean coincidence boundaries was about 90% in Al, 20% in Cu and 20% in Ni. Against less certain measurements it was about 50% in Au and 80% in Mo. Aluminium's coherent twin resisted 9 times as much as in its one measurement, in each of two programs. Earlier studies by this method missed too, as real boundaries in bulk metals resisted more than the calculated ones."], "members": [{"member": "Σ11 (113)[1-10] symmetric tilt boundary, at 0.0°", "r²SCAN": 0.0673, "PBEsol": 0.0727, "LAK": 0.0627, "PBEsol+SOC": 0.0829}, {"member": "Σ11 (441)/(-2-25)[1-10] asymmetric tilt boundary, at 54.7°", "note": "A lower candidate was set aside, since its grains had distorted to their middles or its relaxation hadn't ended. The bicrystal in which it was searched was distorted even in its grains' middles, so thicker grains may have another form.", "r²SCAN": 0.195, "PBEsol": 0.207, "LAK": 0.184, "PBEsol+SOC": 0.227}, {"member": "Σ11 (332)[1-10] symmetric tilt boundary, at 90.0°", "r²SCAN": 0.242, "PBEsol": 0.26, "LAK": 0.227, "PBEsol+SOC": 0.287}], "agreement": {"margin": 0.02, "all methods": {"on_each_member's_sign": {"agree": 3, "disagree": 0}, "on_each_pair's_order": {"agree": 3, "disagree": 0}}, "PBEsol against r²SCAN": {"on_each_member's_sign": {"agree": 3, "disagree": 0}, "on_each_pair's_order": {"agree": 3, "disagree": 0}, "mean_difference": 0.0118, "mean_absolute_difference_as_percent_of_the_mean_size": 7.0, "mean_absolute_difference_in_changes_between_members_as_percent_of_their_mean_size": 7.2}, "LAK against r²SCAN": {"on_each_member's_sign": {"agree": 3, "disagree": 0}, "on_each_pair's_order": {"agree": 3, "disagree": 0}, "mean_difference": -0.0102, "mean_absolute_difference_as_percent_of_the_mean_size": 6.1, "mean_absolute_difference_in_changes_between_members_as_percent_of_their_mean_size": 6.0}, "PBEsol+SOC against r²SCAN": {"on_each_member's_sign": {"agree": 3, "disagree": 0}, "on_each_pair's_order": {"agree": 3, "disagree": 0}, "mean_difference": 0.0309, "mean_absolute_difference_as_percent_of_the_mean_size": 18.4, "mean_absolute_difference_in_changes_between_members_as_percent_of_their_mean_size": 16.8}}}]}